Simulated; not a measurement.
{"formula": "SnO2", "space_group": "P4_2/mnm", "property": "point defect", "of": {"defect": "As on Sn's site"}, "method": {"name": "DD-RSH-CAM supercell at one k-point, with the atoms relaxed from where r²SCAN left them after a search in PBEsol, and corrected for its size, with r²SCAN's changes of energy in a larger supercell of 144 atoms", "program": "VASP 6.6.1, with our DFT code for the band gap and the permittivities, and pydefect 0.10.1 for the correction", "known_error": "Seventeen donors' levels were 0.19 eV from measured ones on average, but the six deeper than 0.1 eV were 0.4 off and the worst 1.7; those tests had no larger supercell and no relaxation in the hybrid. This method failed a later check on impurities of many sorts, though it would have passed without the cases in Ge. It missed 6 of 24 measured levels, and we allowed at most a fifth. With each missed one put at a band edge, it was off by 19% of the gap on average, and a guess of mid-gap by 28%. That leaves out 82 more, which it hadn't settled or hadn't been run for. Of the 17 in hosts other than Ge it missed 3, and was off by 14%, against that guess's 25%."}, "notes": ["Charges from +1 to −1 were calculated, in a supercell of 72 atoms whose images lie 9.5 Å apart. There, at one mean-value k-point, away from Γ, VASP relaxed eleven defect structures with PBEsol, and then, with r²SCAN, the best at each charge that the defect held. A relaxation stops, often at its first step in the second functional, once it is predicted to gain under 4 meV more in the first or 8 meV in the second, and that gain is counted. One that runs out of steps may have up to 50 meV left. The size correction (after Kumagai and Oba) uses a static permittivity of 9.6 to 11.9 by axis.", "Only the nearest neighbours are listed, so longer bonds may be left out.", "The remaining notes are on the crystal's structure and ground state.", "The gap of an oxide of Zn, Cd, In or tetravalent Sn in r²SCAN is often half the real one."], "caution": "Some of these results are doubtful; see the notes after them.", "values": {"host_band_gap_eV": 4.15, "stable_charges": [1, 0], "transition_levels": [{"charges": "+1/0", "above_valence_band_eV": 4.12, "below_conduction_band_eV": 0.03, "kind": "shallow donor"}]}, "structure": {"cell": {"a": 4.76, "c": 3.201}, "sites": [["Sn", "2a", 0, 0, 0], ["O", "4f", 0.3059, 0.3059, 0]], "relaxed_in": "r²SCAN", "starting_structure": "a measured one from the Crystallography Open Database"}, "ground_state": {"method": "r²SCAN", "program": "our DFT code", "energy_above_hull_meV_per_atom": 0, "magnetic_order": "none"}, "notes_on_the_results": {"notes": ["VASP then relaxed the perfect cell and three of the defect's structures in DD-RSH-CAM, on the same lattice. The perfect cell's atoms moved by up to 0.01 Å, which gained 0.01 eV, and the defect's structures were given the same moves beforehand. The valence-band top is the perfect cell's highest level, moved by r²SCAN's step from its k-point to the true top. The gap of 4.15 eV is DD-RSH-CAM's by our DFT code on r²SCAN's structure, plus the 0.01 eV by which relaxing widened it at the cell's k-point. These values leave out spin–orbit coupling, which hardly changes the ground state's gap. DD-RSH-CAM's share of exact exchange falls from 100% at short range to 24% at long range, which is the inverse of the crystal's electronic permittivity, and is half way between at 0.3 Å.", "With r²SCAN, VASP also relaxed the states that are stable or nearly so in a larger supercell, of 144 atoms whose images lie 13.5 Å apart, and corrected them likewise. That changed their energies by +0.01 eV at +1. DD-RSH-CAM wasn't run in that cell, and its energies at those charges are given the same changes.", "As the Fermi level rises through the gap, the defect's charge goes from +1 to 0. (+1/0) is shallow: no deeper state of its electron was found, and a hydrogen-like model with a calculated band mass of 0.22 free-electron masses binds it by roughly 0.025 eV. No negative state was found to be stable in the gap (though the crossing (+1/−1) lies only 0.08 eV inside the conduction band).", "Counting from the valence-band top, the study from r²SCAN's energies, in HSE06's gap of 2.8 eV, has (+1/0) shallow, about 0.025 eV from the conduction-band bottom by a hydrogen-like model.", "At a charge of +1, it has 6 O at 1.87 Å, where Sn had 6 O at 2.06 Å.", "The defect's own relaxation in DD-RSH-CAM gained 0.06 eV at +1, 0.05 eV at 0 and 0.02 eV at −1.", "At a charge of −1 the extra electrons spread widely from each of the search's usual starting structures that settled in PBEsol, whose conduction band lies too low. So four distorted starting structures were relaxed again at a k-point where that band lies 1.65 eV higher. The lowest structure that kept those electrons localised was relaxed in r²SCAN at the usual k-point, and kept them there too.", "A shallow level's depth isn't the hybrid's own, since the model takes its mass and permittivity from the study in r²SCAN. In our tests on nine oxides of Zn, Cd or main-group metals, DD-RSH-CAM's gap was always wider than the measured one, by 0.7 eV on average. So this gap may be too wide, and levels may lie nearer one edge or both than is given.", "The functionals r²SCAN, HSE06 and DD-RSH-CAM agree that this defect can turn positive (a donor level), and that it is stable at a charge of +1 and 0. A level counts here however deep it is, and needn't dope the crystal. The one level that can be compared is (+1/0): r²SCAN, HSE06 and DD-RSH-CAM make it shallow by the same hydrogen-like model, and differ by under 1% of the gap. These results aren't independent: each hybrid starts from r²SCAN's structures and spins and tries no other charge, and r²SCAN takes HSE06's band edges.", "Across a series of dopants on Sn's site in this crystal, r²SCAN, HSE06 and DD-RSH-CAM only partly agree on the trend of the levels that all three give as values. Among 12 dopants, 15 pairs of those levels have the same charges and lie at least 5% of the gap apart in some functional, and all three put 10 of these pairs in the same order. That leaves out any level that one of them doesn't settle, on which they may agree less. On whether a dopant can turn positive, negative, both or neither anywhere in the gap, they agree for 8 of the 12 whose stable charges all three give."]}, "run_times": {"this_property": ["Our DFT code, r²SCAN DFPT permittivity and Born charges with their ground state (6 atoms, 192 k-points, further k-points of its own for the field's response): 23 s on 4 vCPUs (Intel Xeon 6975P-C).", "Our DFT code, RPA@r²SCAN dielectric matrix at one q-point with its ground state (6 atoms, 8 k-points, 651 empty bands, 150 eV screening cutoff): 4 s on 4 vCPUs (AMD EPYC).", "Our DFT code, DD-RSH-CAM single point (6 atoms, 175 k-points): 8 s on 16 vCPUs (AMD EPYC).", "Our DFT code, r²SCAN single point (6 atoms, 175 k-points): 2 s on 4 vCPUs (AMD EPYC).", "Our DFT code, HSE06 single point (6 atoms, 175 k-points): 9 s on 16 vCPUs (AMD EPYC).", "Our DFT code, r²SCAN single point with band energies (6 atoms, 250 k-points, bands at 4 k-points): 5 s on 4 vCPUs (AMD EPYC).", "Our DFT code, r²SCAN DFPT Γ-point phonons, permittivity and Born charges with their ground state (6 atoms, 192 k-points, further k-points of its own for the field's response): 4 s on one H100 GPU.", "pydefect, finite-size charge corrections, 14 runs: 1 to 3 s each on 4 vCPUs (AMD EPYC), summing to 37 s.", "Its runs, timed or not, include those on the perfect crystal, and the semilocal search for the defect's structures."]}}